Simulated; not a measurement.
{"material": "amorphous Zr₀.₇La₀.₃O₁.₈₅ on InAlAs₂", "family": "amorphous insulators on silicon, germanium and other cubic channels", "design": {"channel": "InAlAs2", "host": "Zr", "guest": "La", "share": 0.3, "nitrogen": 0}, "what": "one periodic stack of amorphous Zr₀.₇La₀.₃O₁.₈₅ and InAlAs₂(001), with two interfaces", "formula": "Al24In24La14Zr33As40O99", "method": "A stack is periodic, with two abrupt interfaces on InAlAs₂(001), and has no native oxide, interlayer, hydrogen or fixed charge. Both of the channel's faces end in Al and In. The insulator has just enough extra anions to take the electrons of the faces' cut bonds. The channel is an unstrained, ordered cell of eight atoms, and not a random alloy. The insulator was melted and quenched between the faces by the learned potential PET-MAD, with every mass set to 25 u, under restraints that keep the channel whole, its back bonds free of anions, the anions apart and the film unpolarised. Then r²SCAN relaxed it for up to about eight steps at one k-point, with the channel's inner planes held, and lined up the two sides by the potentials at their atoms. The insulator's edges are medians over 6 cells of the glass alone, which PET-MAD quenched and r²SCAN relaxed. They are from PBE0 with 1/ε∞ of exact exchange, in one snapshot of PET-MAD's zero-point and 300 K vibrations. The channel's edges are HSE06's at r²SCAN's lattice, with the valence edge raised as spin–orbit coupling raises r²SCAN's. The code is our DFT code, but for the channel's lattice and spin–orbit shift and the glass's ε∞, which are VASP's.", "check_against_measurements": {"summary": "This method failed its check, against internal photoemission from one group on 12 channels and photoemission from seven groups on silicon. Between channels, a change in the insulator's conduction edge over the channel's valence edge was 0.68 eV off (root mean square), where 0.5 was allowed and predicting no change gives 0.70. A change of insulator was 0.69 eV off for electrons, against 0.64, and 0.87 for holes, against 0.92. Without silica, both were about twice as far off as predicting no change. Against internal photoemission, the conduction edges of insulators other than silica lay 0.5 eV too low on silicon, on average, and 0.5 eV too high on germanium. Barriers for holes were 0.7 eV too high on average, and Al₂O₃'s and HfO₂'s on silicon 0.9 to 2.3 eV too high. Nine of the alloy channels weren't compared, SiGe among them. The channel's gap, which the barrier for electrons subtracts, is unchecked, as are the density, the permittivity and the bonds.", "properties": {}}, "caveats": ["The potential feels no long-range field, and it sets where the ions near the interface end up, and so the interface's dipole. Melting eight pairs again in r²SCAN moved their mean barriers by up to 0.7 eV, and the standard errors leave that out.", "A stack has a gap if r²SCAN gives it over 0.3 eV at its one k-point. The others are averaged in, and the mean is unsound if they are the majority.", "By our own rule, a cell is partly crystallised if its cations' strongest Bragg peak is over half a perfect crystal's. Glassy ones have 0.15 to 0.4 of it, and some lie between.", "The hybrid's gaps of these glasses can miss those of real films by about 2 eV either way. Silica's is 9.9 eV against a measured 8.9 (Afanas'ev and Stesmans, 2000)."], "this_stack": {"electron_barrier_ev": 1.523, "hole_barrier_ev": 2.846, "r2scan_gap_at_one_k_point_ev": 1.758}, "mean_of_all_stacks": {"electron_barrier_ev": 1.54, "hole_barrier_ev": 2.827, "percent_with_a_gap": 100.0}, "partly_crystallised": false, "strongest_bragg_peak_of_the_cations": 0.298, "mean_atom_of_the_channel_faces": {"bonds_to_insulator_anions": 2.188, "bonds_to_insulator_cations": 0.125, "bonds_along_the_face": 0.0, "share_with_under_four_bonds": 0.0}, "largest_force_left_ev_angstrom": 0.801, "quench_ps": 13.8, "structure_from_learned_potential": {"lattice_angstrom": [[11.771, 0.0, 0.0], [0.0, 11.771, 0.0], [0.0, 0.0, 31.771]], "sites_fractional": [["Al", 0.9999, 0.9925, 0.4635], ["In", 0.203, 0.2123, 0.4718], ["Al", 0.0275, 0.5291, 0.4862], ["In", 0.2273, 0.7386, 0.4562], ["Al", 0.5271, 0.0159, 0.4703], ["In", 0.7328, 0.2433, 0.4582], ["Al", 0.5142, 0.5137, 0.4603], ["In", 0.7373, 0.7337, 0.4441], ["As", 0.0997, 0.3759, 0.4272], ["As", 0.3794, 0.1229, 0.4267], ["As", 0.1139, 0.8826, 0.4127], ["As", 0.3814, 0.6236, 0.4154], ["As", 0.6034, 0.3713, 0.4127], ["As", 0.8845, 0.1237, 0.4179], ["As", 0.6073, 0.886, 0.4134], ["As", 0.9031, 0.6166, 0.4154], ["Al", 0.999, 0.2535, 0.3727], ["In", 0.2579, 0.0055, 0.3709], ["Al", 0.9984, 0.7492, 0.369], ["In", 0.2419, 0.4891, 0.3729], ["Al", 0.4907, 0.2435, 0.3712], ["In", 0.7524, 0.0021, 0.369], ["Al", 0.4958, 0.7502, 0.3695], ["In", 0.752, 0.499, 0.371], ["As", 0.1142, 0.125, 0.3242], ["As", 0.3858, 0.375, 0.3242], ["As", 0.1142, 0.625, 0.3242], ["As", 0.3858, 0.875, 0.3242], ["As", 0.6142, 0.125, 0.3242], ["As", 0.8858, 0.375, 0.3242], ["As", 0.6142, 0.625, 0.3242], ["As", 0.8858, 0.875, 0.3242], ["Al", 0.0, 0.0, 0.2779], ["In", 0.25, 0.25, 0.2779], ["Al", 0.0, 0.5, 0.2779], ["In", 0.25, 0.75, 0.2779], ["Al", 0.5, 0.0, 0.2779], ["In", 0.75, 0.25, 0.2779], ["Al", 0.5, 0.5, 0.2779], ["In", 0.75, 0.75, 0.2779], ["As", 0.1142, 0.375, 0.2316], ["As", 0.3858, 0.125, 0.2316], ["As", 0.1142, 0.875, 0.2316], ["As", 0.3858, 0.625, 0.2316], ["As", 0.6142, 0.375, 0.2316], ["As", 0.8858, 0.125, 0.2316], ["As", 0.6142, 0.875, 0.2316], ["As", 0.8858, 0.625, 0.2316], ["Al", 0.0, 0.25, 0.1852], ["In", 0.25, 0.0, 0.1852], ["Al", 0.0, 0.75, 0.1852], ["In", 0.25, 0.5, 0.1852], ["Al", 0.5, 0.25, 0.1852], ["In", 0.75, 0.0, 0.1852], ["Al", 0.5, 0.75, 0.1852], ["In", 0.75, 0.5, 0.1852], ["As", 0.1142, 0.125, 0.1389], ["As", 0.3858, 0.375, 0.1389], ["As", 0.1142, 0.625, 0.1389], ["As", 0.3858, 0.875, 0.1389], ["As", 0.6142, 0.125, 0.1389], ["As", 0.8858, 0.375, 0.1389], ["As", 0.6142, 0.625, 0.1389], ["As", 0.8858, 0.875, 0.1389], ["Al", 0.0016, 0.0033, 0.0926], ["In", 0.2501, 0.2497, 0.0905], ["Al", 0.9922, 0.5093, 0.0934], ["In", 0.2545, 0.7442, 0.0938], ["Al", 0.5008, 0.0037, 0.094], ["In", 0.7561, 0.2467, 0.0897], ["Al", 0.5008, 0.4943, 0.0938], ["In", 0.7564, 0.7461, 0.0928], ["As", 0.1057, 0.3856, 0.0497], ["As", 0.4005, 0.1337, 0.0434], ["As", 0.1262, 0.8824, 0.0495], ["As", 0.3834, 0.611, 0.0476], ["As", 0.6169, 0.3803, 0.0462], ["As", 0.904, 0.1274, 0.0409], ["As", 0.6179, 0.8761, 0.0515], ["As", 0.8945, 0.6373, 0.0411], ["Al", 0.9916, 0.2941, 0.9951], ["In", 0.3069, 0.9588, 0.0094], ["Al", 0.0233, 0.7723, 0.9963], ["In", 0.2139, 0.528, 0.0025], ["Al", 0.539, 0.244, 0.9947], ["In", 0.7416, 0.0095, 0.0063], ["Al", 0.5151, 0.7355, 0.0089], ["In", 0.7478, 0.5102, 0.0008], ["O", 0.4207, 0.3989, 0.8006], ["O", 0.9155, 0.1348, 0.8128], ["O", 0.295, 0.418, 0.7009], ["Zr", 0.6607, 0.8397, 0.6942], ["O", 0.1987, 0.1684, 0.7016], ["La", 0.0399, 0.1585, 0.6582], ["O", 0.4093, 0.1808, 0.724], ["Zr", 0.883, 0.6824, 0.7583], ["O", 0.7461, 0.2895, 0.7747], ["O", 0.7978, 0.8315, 0.7339], ["Zr", 0.9736, 0.1131, 0.5554], ["O", 0.7526, 0.2684, 0.6023], ["Zr", 0.1189, 0.8053, 0.8329], ["O", 0.572, 0.849, 0.5941], ["O", 0.3222, 0.3549, 0.8786], ["O", 0.3037, 0.7314, 0.5154], ["O", 0.7179, 0.0484, 0.7776], ["La", 0.954, 0.8038, 0.6352], ["O", 0.5151, 0.2555, 0.9414], ["O", 0.1763, 0.4716, 0.9419], ["O", 0.9876, 0.0147, 0.881], ["O", 0.6115, 0.6557, 0.9806], ["O", 0.1932, 0.9537, 0.8469], ["O", 0.7009, 0.4792, 0.9384], ["Zr", 0.3644, 0.9935, 0.8554], ["Zr", 0.084, 0.4466, 0.8013], ["La", 0.3491, 0.5496, 0.8559], ["La", 0.8413, 0.89, 0.9029], ["Zr", 0.5819, 0.4284, 0.6674], ["La", 0.1511, 0.7953, 0.7208], ["O", 0.6318, 0.0092, 0.6748], ["O", 0.5362, 0.4472, 0.7271], ["Zr", 0.6578, 0.6517, 0.6167], ["Zr", 0.4047, 0.7826, 0.7687], ["O", 0.9576, 0.353, 0.6606], ["O", 0.7323, 0.3468, 0.5133], ["O", 0.0684, 0.091, 0.4973], ["Zr", 0.3865, 0.7004, 0.6539], ["La", 0.9178, 0.0047, 0.7491], ["O", 0.9271, 0.5491, 0.9119], ["O", 0.9577, 0.8675, 0.9622], ["O", 0.5464, 0.5169, 0.8662], ["O", 0.717, 0.9896, 0.9414], ["O", 0.0169, 0.8245, 0.7815], ["O", 0.0649, 0.7156, 0.5755], ["O", 0.2267, 0.5142, 0.7815], ["Zr", 0.3307, 0.7866, 0.9289], ["O", 0.7869, 0.4691, 0.8529], ["O", 0.8012, 0.745, 0.8145], ["O", 0.2977, 0.485, 0.5772], ["Zr", 0.1622, 0.3703, 0.5716], ["Zr", 0.3768, 0.5051, 0.7495], ["O", 0.4585, 0.3417, 0.6389], ["La", 0.6565, 0.8823, 0.8103], ["Zr", 0.7168, 0.5649, 0.5259], ["La", 0.1119, 0.5, 0.6801], ["O", 0.2424, 0.7524, 0.7959], ["O", 0.6494, 0.4779, 0.5764], ["O", 0.1176, 0.2897, 0.8266], ["O", 0.6197, 0.1158, 0.4935], ["La", 0.6019, 0.1718, 0.7395], ["O", 0.876, 0.3665, 0.9743], ["Zr", 0.8578, 0.6248, 0.8568], ["Zr", 0.6603, 0.2242, 0.5503], ["O", 0.0859, 0.6709, 0.4934], ["La", 0.8409, 0.3796, 0.7191], ["O", 0.9921, 0.6637, 0.7077], ["O", 0.3812, 0.1172, 0.635], ["O", 0.6404, 0.59, 0.4685], ["O", 0.9714, 0.5874, 0.8066], ["O", 0.5183, 0.9033, 0.5063], ["Zr", 0.1502, 0.327, 0.8995], ["Zr", 0.4506, 0.7928, 0.549], ["O", 0.7288, 0.5113, 0.6542], ["O", 0.5698, 0.666, 0.5532], ["O", 0.5629, 0.8307, 0.7477], ["O", 0.0063, 0.2738, 0.5686], ["O", 0.0772, 0.4849, 0.6068], ["O", 0.2153, 0.2642, 0.6224], ["Zr", 0.4172, 0.259, 0.8406], ["O", 0.7644, 0.7784, 0.6472], ["Zr", 0.4711, 0.4449, 0.5703], ["La", 0.6316, 0.4568, 0.8029], ["O", 0.8067, 0.634, 0.5809], ["O", 0.8568, 0.1391, 0.6969], ["Zr", 0.6019, 0.6049, 0.9164], ["O", 0.7398, 0.2391, 0.8912], ["Zr", 0.7487, 0.1371, 0.6435], ["O", 0.8898, 0.8661, 0.5718], ["O", 0.1213, 0.0588, 0.5931], ["O", 0.0292, 0.9318, 0.6891], ["Zr", 0.6214, 0.1331, 0.918], ["Zr", 0.4927, 0.984, 0.624], ["La", 0.0839, 0.048, 0.9426], ["O", 0.3789, 0.9729, 0.5725], ["O", 0.4269, 0.8749, 0.8937], ["O", 0.8932, 0.0797, 0.6152], ["O", 0.3317, 0.1332, 0.8098], ["O", 0.5813, 0.244, 0.8213], ["O", 0.506, 0.2808, 0.5598], ["O", 0.6681, 0.2741, 0.6816], ["O", 0.8983, 0.5484, 0.5145], ["O", 0.2099, 0.6769, 0.6639], ["Zr", 0.2768, 0.1119, 0.5832], ["Zr", 0.7534, 0.1704, 0.8273], ["O", 0.7238, 0.7082, 0.8918], ["Zr", 0.2709, 0.0845, 0.7499], ["O", 0.2451, 0.2298, 0.5371], ["O", 0.4068, 0.8192, 0.987], ["O", 0.7645, 0.7416, 0.5107], ["O", 0.4512, 0.9112, 0.8121], ["La", 0.7198, 0.9328, 0.543], ["O", 0.818, 0.1099, 0.5336], ["O", 0.3047, 0.9231, 0.74], ["O", 0.5698, 0.7104, 0.6715], ["O", 0.1328, 0.4783, 0.5221], ["O", 0.412, 0.8676, 0.659], ["O", 0.9947, 0.7371, 0.875], ["O", 0.3651, 0.6685, 0.7204], ["O", 0.2158, 0.7145, 0.8859], ["O", 0.1238, 0.6787, 0.9725], ["O", 0.2405, 0.9343, 0.9479], ["O", 0.1122, 0.065, 0.7758], ["Zr", 0.0787, 0.1183, 0.8362], ["O", 0.6362, 0.0757, 0.5938], ["O", 0.1794, 0.1548, 0.8891], ["O", 0.9356, 0.8855, 0.4917], ["O", 0.6465, 0.147, 0.9859], ["O", 0.6977, 0.0305, 0.8609], ["O", 0.3381, 0.7142, 0.5918], ["O", 0.0935, 0.243, 0.9602], ["Zr", 0.3355, 0.262, 0.6724], ["La", 0.8741, 0.4297, 0.5986], ["Zr", 0.2038, 0.6342, 0.5556], ["O", 0.4523, 0.6293, 0.7941], ["Zr", 0.9363, 0.7435, 0.5288], ["O", 0.466, 0.1143, 0.8797], ["O", 0.4958, 0.5573, 0.6289], ["O", 0.0232, 0.414, 0.7441], ["O", 0.9796, 0.3171, 0.8909], ["Zr", 0.8362, 0.3848, 0.9098], ["O", 0.7774, 0.5524, 0.7543], ["Zr", 0.0883, 0.6054, 0.912], ["O", 0.1348, 0.4967, 0.8647], ["O", 0.4656, 0.4762, 0.5093], ["O", 0.4267, 0.6442, 0.9215]]}, "structure_after_r2scan": {"lattice_angstrom": [[11.771, 0.0, 0.0], [0.0, 11.771, 0.0], [0.0, 0.0, 31.771]], "sites_fractional": [["Al", 0.9951, 0.9795, 0.4608], ["In", 0.1853, 0.2059, 0.4702], ["Al", 0.9942, 0.526, 0.4851], ["In", 0.2166, 0.724, 0.4659], ["Al", 0.5203, 0.0224, 0.4662], ["In", 0.7395, 0.2348, 0.459], ["Al", 0.5256, 0.5227, 0.4546], ["In", 0.7618, 0.7575, 0.4434], ["As", 0.0954, 0.3711, 0.4235], ["As", 0.3739, 0.1306, 0.4255], ["As", 0.1237, 0.8725, 0.415], ["As", 0.3738, 0.6254, 0.4177], ["As", 0.6085, 0.3651, 0.4136], ["As", 0.8878, 0.1207, 0.4165], ["As", 0.6092, 0.8883, 0.4128], ["As", 0.9033, 0.6135, 0.414], ["Al", 0.0002, 0.2515, 0.3708], ["In", 0.2579, 0.0038, 0.3715], ["Al", 0.0034, 0.7492, 0.3698], ["In", 0.2406, 0.4865, 0.3732], ["Al", 0.4901, 0.2442, 0.3709], ["In", 0.752, 0.0032, 0.3681], ["Al", 0.4948, 0.7498, 0.3709], ["In", 0.7502, 0.4974, 0.3714], ["As", 0.1142, 0.125, 0.3242], ["As", 0.3858, 0.375, 0.3242], ["As", 0.1142, 0.625, 0.3242], ["As", 0.3858, 0.875, 0.3242], ["As", 0.6142, 0.125, 0.3242], ["As", 0.8858, 0.375, 0.3242], ["As", 0.6142, 0.625, 0.3242], ["As", 0.8858, 0.875, 0.3242], ["Al", 0.0, 0.0, 0.2779], ["In", 0.25, 0.25, 0.2779], ["Al", 0.0, 0.5, 0.2779], ["In", 0.25, 0.75, 0.2779], ["Al", 0.5, 0.0, 0.2779], ["In", 0.75, 0.25, 0.2779], ["Al", 0.5, 0.5, 0.2779], ["In", 0.75, 0.75, 0.2779], ["As", 0.1142, 0.375, 0.2316], ["As", 0.3858, 0.125, 0.2316], ["As", 0.1142, 0.875, 0.2316], ["As", 0.3858, 0.625, 0.2316], ["As", 0.6142, 0.375, 0.2316], ["As", 0.8858, 0.125, 0.2316], ["As", 0.6142, 0.875, 0.2316], ["As", 0.8858, 0.625, 0.2316], ["Al", 0.0, 0.25, 0.1852], ["In", 0.25, 0.0, 0.1852], ["Al", 0.0, 0.75, 0.1852], ["In", 0.25, 0.5, 0.1852], ["Al", 0.5, 0.25, 0.1852], ["In", 0.75, 0.0, 0.1852], ["Al", 0.5, 0.75, 0.1852], ["In", 0.75, 0.5, 0.1852], ["As", 0.1142, 0.125, 0.1389], ["As", 0.3858, 0.375, 0.1389], ["As", 0.1142, 0.625, 0.1389], ["As", 0.3858, 0.875, 0.1389], ["As", 0.6142, 0.125, 0.1389], ["As", 0.8858, 0.375, 0.1389], ["As", 0.6142, 0.625, 0.1389], ["As", 0.8858, 0.875, 0.1389], ["Al", 0.0001, 0.0043, 0.0921], ["In", 0.2493, 0.2508, 0.0906], ["Al", 0.9926, 0.5095, 0.0924], ["In", 0.2526, 0.7452, 0.0938], ["Al", 0.5002, 0.0039, 0.0933], ["In", 0.7538, 0.2482, 0.0897], ["Al", 0.499, 0.4961, 0.0932], ["In", 0.7549, 0.7475, 0.0921], ["As", 0.1049, 0.3847, 0.0484], ["As", 0.3981, 0.1342, 0.0428], ["As", 0.1223, 0.8809, 0.0492], ["As", 0.3788, 0.6115, 0.0467], ["As", 0.6143, 0.3807, 0.0455], ["As", 0.9006, 0.1295, 0.0404], ["As", 0.6151, 0.876, 0.0501], ["As", 0.8931, 0.6383, 0.04], ["Al", 0.9875, 0.2961, 0.9938], ["In", 0.2997, 0.9604, 0.009], ["Al", 0.0194, 0.7755, 0.9948], ["In", 0.2096, 0.5299, 0.0005], ["Al", 0.5355, 0.2441, 0.9941], ["In", 0.7373, 0.0126, 0.0047], ["Al", 0.5078, 0.7376, 0.0076], ["In", 0.7477, 0.5076, 0.9997], ["O", 0.4119, 0.4047, 0.7985], ["O", 0.905, 0.1394, 0.8108], ["O", 0.2843, 0.4282, 0.6982], ["Zr", 0.6415, 0.8528, 0.6929], ["O", 0.1892, 0.1776, 0.6969], ["La", 0.0319, 0.1863, 0.6521], ["O", 0.3977, 0.1926, 0.7215], ["Zr", 0.8706, 0.6943, 0.7567], ["O", 0.7397, 0.301, 0.7729], ["O", 0.7811, 0.8427, 0.7335], ["Zr", 0.9629, 0.0968, 0.5557], ["O", 0.7518, 0.279, 0.6015], ["Zr", 0.1056, 0.8107, 0.8305], ["O", 0.5654, 0.8794, 0.5881], ["O", 0.3131, 0.357, 0.8762], ["O", 0.2849, 0.736, 0.5261], ["O", 0.7053, 0.0604, 0.775], ["La", 0.9379, 0.8529, 0.6291], ["O", 0.5059, 0.2532, 0.941], ["O", 0.1722, 0.4758, 0.9395], ["O", 0.9784, 0.0168, 0.879], ["O", 0.6043, 0.6574, 0.9796], ["O", 0.1816, 0.9585, 0.8437], ["O", 0.6939, 0.4791, 0.9376], ["Zr", 0.3517, 0.9999, 0.8545], ["Zr", 0.0729, 0.4505, 0.7994], ["La", 0.3419, 0.5512, 0.8553], ["La", 0.8324, 0.8912, 0.9017], ["Zr", 0.5774, 0.4402, 0.6667], ["La", 0.1376, 0.8016, 0.7184], ["O", 0.6281, 0.0314, 0.6749], ["O", 0.5257, 0.4559, 0.7255], ["Zr", 0.6735, 0.6582, 0.6175], ["Zr", 0.3898, 0.7919, 0.7681], ["O", 0.9564, 0.3811, 0.6542], ["O", 0.7422, 0.3402, 0.5123], ["O", 0.0567, 0.0756, 0.4977], ["Zr", 0.4067, 0.7072, 0.6571], ["La", 0.9099, 0.0182, 0.7458], ["O", 0.9202, 0.5507, 0.9103], ["O", 0.9521, 0.8705, 0.961], ["O", 0.5406, 0.523, 0.8647], ["O", 0.7065, 0.9904, 0.9399], ["O", 0.0034, 0.8348, 0.7796], ["O", 0.0557, 0.7448, 0.5766], ["O", 0.2161, 0.5173, 0.7804], ["Zr", 0.3203, 0.7895, 0.9282], ["O", 0.7813, 0.4707, 0.8511], ["O", 0.7903, 0.7493, 0.8141], ["O", 0.2964, 0.4935, 0.5648], ["Zr", 0.1575, 0.3747, 0.5641], ["Zr", 0.3642, 0.5103, 0.7487], ["O", 0.4549, 0.3545, 0.6372], ["La", 0.6488, 0.89, 0.8068], ["Zr", 0.6851, 0.5934, 0.5212], ["La", 0.1017, 0.5107, 0.6768], ["O", 0.2247, 0.76, 0.7912], ["O", 0.6584, 0.4957, 0.5745], ["O", 0.1081, 0.294, 0.8244], ["O", 0.6155, 0.1162, 0.4923], ["La", 0.5896, 0.188, 0.7385], ["O", 0.8718, 0.369, 0.9729], ["Zr", 0.8504, 0.627, 0.8551], ["Zr", 0.6576, 0.2346, 0.5496], ["O", 0.0659, 0.6569, 0.4958], ["La", 0.836, 0.39, 0.7156], ["O", 0.9888, 0.668, 0.7089], ["O", 0.3738, 0.1261, 0.6333], ["O", 0.6465, 0.6094, 0.4587], ["O", 0.9624, 0.5943, 0.8045], ["O", 0.5005, 0.9122, 0.5024], ["Zr", 0.142, 0.3298, 0.8977], ["Zr", 0.4378, 0.8141, 0.5489], ["O", 0.7291, 0.5193, 0.6522], ["O", 0.5665, 0.6875, 0.5564], ["O", 0.5485, 0.8354, 0.7469], ["O", 0.0042, 0.2585, 0.5751], ["O", 0.0927, 0.5103, 0.5985], ["O", 0.2113, 0.2755, 0.6182], ["Zr", 0.4081, 0.2621, 0.8378], ["O", 0.7494, 0.81, 0.6439], ["Zr", 0.4727, 0.4623, 0.5688], ["La", 0.6239, 0.4637, 0.8006], ["O", 0.8198, 0.6692, 0.5828], ["O", 0.8567, 0.1652, 0.695], ["Zr", 0.5962, 0.6076, 0.9161], ["O", 0.7307, 0.2424, 0.8896], ["Zr", 0.7428, 0.1504, 0.6441], ["O", 0.9015, 0.9088, 0.5599], ["O", 0.1141, 0.0535, 0.5951], ["O", 0.0197, 0.9397, 0.6889], ["Zr", 0.6142, 0.1347, 0.9165], ["Zr", 0.4953, 0.0031, 0.6234], ["La", 0.0764, 0.0508, 0.9402], ["O", 0.3689, 0.9779, 0.5734], ["O", 0.4124, 0.8862, 0.8944], ["O", 0.8817, 0.0717, 0.6177], ["O", 0.3243, 0.1371, 0.8064], ["O", 0.5728, 0.2513, 0.8179], ["O", 0.5045, 0.3026, 0.5561], ["O", 0.6618, 0.2879, 0.6805], ["O", 0.8694, 0.5611, 0.5148], ["O", 0.206, 0.6767, 0.6509], ["Zr", 0.2647, 0.1144, 0.5827], ["Zr", 0.7437, 0.1767, 0.825], ["O", 0.7193, 0.7088, 0.8919], ["Zr", 0.2589, 0.0936, 0.7461], ["O", 0.2366, 0.2275, 0.534], ["O", 0.3989, 0.8213, 0.986], ["O", 0.7514, 0.7581, 0.511], ["O", 0.4386, 0.9102, 0.8125], ["La", 0.705, 0.9448, 0.5394], ["O", 0.8093, 0.1185, 0.5331], ["O", 0.2941, 0.9317, 0.7362], ["O", 0.5815, 0.6995, 0.6744], ["O", 0.0647, 0.4258, 0.5165], ["O", 0.4562, 0.8737, 0.664], ["O", 0.9856, 0.7403, 0.8737], ["O", 0.3466, 0.6775, 0.7174], ["O", 0.2078, 0.7179, 0.8833], ["O", 0.1196, 0.6817, 0.9704], ["O", 0.2292, 0.9355, 0.9482], ["O", 0.1023, 0.0745, 0.7732], ["Zr", 0.0679, 0.1232, 0.8341], ["O", 0.6279, 0.0945, 0.5938], ["O", 0.1729, 0.157, 0.8864], ["O", 0.9195, 0.8637, 0.4795], ["O", 0.6475, 0.1534, 0.9839], ["O", 0.6893, 0.0349, 0.8586], ["O", 0.3507, 0.7406, 0.599], ["O", 0.0873, 0.247, 0.9578], ["Zr", 0.3272, 0.2734, 0.6695], ["La", 0.8723, 0.436, 0.5868], ["Zr", 0.201, 0.6564, 0.5804], ["O", 0.4352, 0.636, 0.7916], ["Zr", 0.9289, 0.7448, 0.5296], ["O", 0.4575, 0.121, 0.8765], ["O", 0.4944, 0.5665, 0.6266], ["O", 0.017, 0.4162, 0.7416], ["O", 0.9712, 0.3156, 0.8888], ["Zr", 0.8295, 0.3867, 0.9081], ["O", 0.7686, 0.5619, 0.7522], ["Zr", 0.0811, 0.609, 0.9101], ["O", 0.1241, 0.4986, 0.8632], ["O", 0.5129, 0.5043, 0.5087], ["O", 0.4206, 0.6505, 0.9197]]}, "definitions": "The barrier for holes is the channel's valence edge less the insulator's, and that for electrons is the insulator's conduction edge less the channel's. By our own rule, the glass's valence edge passes over one filled level for every 20 anions, which in oxides usually puts it 0.2 to 0.7 eV under the highest, and with nitrogen can put it further. Its conduction edge passes over up to as many empty levels that are spread over fewer than ten atoms.", "run_times": ["r²SCAN and HSE06 on the channel's crystal in our DFT code (8 atoms): 322 s on 16 vCPUs (Intel Xeon).", "melt, quench and vibrations of the glass with PET-MAD, 6 runs (97 atoms): 1,274 to 2,112 s each on 4 vCPUs (AMD EPYC, Intel Xeon).", "r²SCAN relaxation of the glass in our DFT code, 6 runs (97 atoms): 145 to 419 s each on 16 vCPUs (AMD EPYC).", "levels of the glass in our DFT code, once with HSE06 and twice with dielectric-dependent PBE0, 6 runs (97 atoms): 240 to 477 s each on 16 vCPUs (AMD EPYC, Intel Xeon).", "melt and quench of the insulator on the channel with PET-MAD, 10 runs (234 atoms): 536 to 1,420 s each on 16 vCPUs (AMD EPYC, Intel Xeon).", "r²SCAN relaxation of the stack in our DFT code, 10 runs (234 atoms): 281 to 722 s each on 16 vCPUs (AMD EPYC, Intel Xeon)."]}